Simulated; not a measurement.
{"formula": "Fe2CoGa", "space_group": "F-43m", "property": "relaxed structure and ground state", "method": {"name": "r²SCAN", "program": "dft", "in_general": "The crystal is relaxed with density functional theory in a plane-wave PAW code, using r²SCAN, a meta-GGA functional, with spin. DFT starts from a learned potential's guess (PET-MAD or PET-OMat) where that lies near the starting structure, and from the starting structure too where the guess goes far. A few collinear magnetic orders are tried wherever a moment survives, and the relaxation keeps the starting symmetry unless such an order lowers it. All this is at 0 K, for perfectly ordered crystals, without zero-point energy, spin–orbit coupling, a Hubbard U or long-range dispersion forces.", "caveats": ["In our tests r²SCAN made most magnetic metals' net moments too large, a few by over half. A weak moment can be several times too large, and even a large one may not be real.", "r²SCAN puts the magnetic metals Cr, Fe and Co too low in energy beside many of their compounds, so one that has been made can seem unstable, most of all where that element is among its competing phases. In our tests, the formation energies of CoSb, Co₂P, Zr₂Co, HfCo₂, FeGe, FeSi and Cr₃Si lay about 0.1 to 0.2 eV per atom above measured ones, but those of Pt's alloys with Cr or Fe (CrPt₃, FePt, FePt₃ and Fe₃Pt) lay about as far below."]}, "notes": ["r²SCAN puts the magnetic metals Cr, Fe and Co too low in energy beside many of their compounds, so one that has been made can seem unstable, most of all where that element is among its competing phases. In our tests, the formation energies of CoSb, Co₂P, Zr₂Co, HfCo₂, FeGe, FeSi and Cr₃Si lay about 0.1 to 0.2 eV per atom above measured ones, but those of Pt's alloys with Cr or Fe (CrPt₃, FePt, FePt₃ and Fe₃Pt) lay about as far below.", "In our tests r²SCAN made most magnetic metals' net moments too large, a few by over half. A weak moment can be several times too large, and even a large one may not be real."], "structure": {"cell": {"a": 5.728}, "sites": [["Fe", "4a", 0, 0, 0], ["Fe", "4c", 0.25, 0.25, 0.25], ["Co", "4b", 0.5, 0.5, 0.5], ["Ga", "4d", 0.75, 0.75, 0.75]], "relaxed_in": "r²SCAN", "starting_structure": "a calculated one from the Materials Project", "before_relaxation": {"space_group": "F-43m", "cell": {"a": 5.711}, "sites": [["Fe", "4a", 0, 0, 0], ["Fe", "4c", 0.25, 0.25, 0.25], ["Co", "4b", 0.5, 0.5, 0.5], ["Ga", "4d", 0.75, 0.75, 0.75]]}}, "values": {"volume_Å3_per_atom": 11.75, "density_g_per_cm3": 8.49, "formation_energy_eV_per_atom": -0.12, "cohesive_energy_eV_per_atom": 4.34, "band_gap_eV": 0.0, "magnetic_order": "ferromagnetic", "net_spin_moment_μB_per_formula_unit": 6.42, "largest_atomic_spin_moment_μB": 2.79}, "notes_on_the_results": {"notes": ["Relaxed Fe₂CoGa: space group F-43m, 4 atoms in the primitive cell, 11.75 Å³ per atom, 8.49 g/cm³", "Neighbours: Fe1 has 4 Fe at 2.48 Å, 4 Ga at 2.48 Å and 6 Co at 2.86 Å. Fe2 has 4 Co at 2.48 Å, 4 Fe at 2.48 Å and 6 Ga at 2.86 Å. Co has 10 Fe (4 at 2.48 and 6 at 2.86 Å) and 4 Ga at 2.48 Å. Ga has 4 Co at 2.48 Å and 10 Fe (4 at 2.48 and 6 at 2.86 Å).", "Formation energy: −0.120 eV per atom, from ferromagnetic bcc Fe (space group Im-3m), ferromagnetic fcc Co (space group Fm-3m, lower in r²SCAN than its usual form) and α-Ga (space group Cmce).", "Magnetism: ferromagnetic, with a net moment of 6.42 μB per formula unit (μ₀M = 1.593 T). The moments within atomic spheres, whose radii are about 0.4 of each atom's shortest bond and so grow with it, are Fe1 2.51, Fe2 2.79, Co 1.54, Ga −0.08 μB.", "This is the lowest state found from 12 collinear starts. On the structure relaxed from parallel spins, rougher runs with fewer k-points give the states these energies in meV per Fe or Co atom, by the share of pairs that are opposed: parallel, 0; 1/4 of Fe1–Fe2 at 2.48 Å and 1/3 of Co–Fe1 at 2.86 Å, +96; 1/4 of Fe1–Fe2 at 2.48 Å and half of Co–Fe1 at 2.86 Å, +108. With each relaxed and with the full k-points, the best other state of short period lies 104 meV per Fe or Co atom higher. An order that turns over less often, as with two layers up and two down, or unevenly, as with one spin in four, lies closer to parallel spins, at +73 meV per Fe or Co atom with the full k-points, but isn't counted as the best other state. The list leaves out further states, from +172 up.", "Band gap (r²SCAN): none, so it is a metal. The density of states at the Fermi level, averaged over about 0.1 eV, is 0.69 per eV per atom. Its spin polarisation is 51%, in favour of the minority spin."]}, "run_times": {"this_calculation": ["The learned potential PET-OMat, first guess at the structure, which DFT may not use (4 atoms): 11 s on 4 vCPUs (AMD EPYC).", "r²SCAN single point, 8 runs: from 4 s (4 atoms, 6×6×6 k-mesh, spin-polarised) to 27 s (8 atoms, 432 k-points, spin-polarised, light settings) on 4 vCPUs, summing to 1.9 min.", "r²SCAN single point, 2 runs (16 atoms, spin-polarised): 14 s (216 k-points, light settings) and 22 s (432 k-points) on 16 vCPUs (AMD EPYC).", "r²SCAN relaxation (4 atoms, 9×9×9 k-mesh, spin-polarised, 6 steps): 12 s on 4 vCPUs (Intel Xeon 6975P-C).", "r²SCAN relaxation, 5 runs (spin-polarised): from 9 s (8 atoms, 500 k-points, 5 steps) to 50 s (16 atoms, 210 k-points, 7 steps) on 16 vCPUs, summing to 1.7 min.", "r²SCAN single point, 6 runs (spin-polarised, light settings): from 23 s to 2.5 min (both of those: 8 atoms, 432 k-points) on 4 vCPUs (Intel Xeon), summing to 7.6 min.", "r²SCAN single point with band energies (4 atoms, 17×17×17 k-mesh, bands at 145 k-points, spin-polarised): 8 s on 16 vCPUs (AMD EPYC).", "Together these used 78 vCPU-minutes."]}}